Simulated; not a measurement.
{"formula": "Na2Ru(NO)(NO2)4(OH)·2H2O", "space_group": "C2/m", "property": "band gap", "method": {"name": "HSE06, without phonons or spin–orbit coupling, but for the values that name the coupling", "program": "dft", "known_error": "In our tests on 13 compounds of Ru, Rh or Os without moments, to which it gave under 2.3 eV, HSE06's gap was always wider than the measured one, by 0.35 eV on average."}, "notes": ["If this gap lies between the filled and the empty d levels of Ru, excitations within that shell can absorb light far below it.", "HSE06's band edges were sought on its k-mesh, at points where the ground state's bands lie at or near their edges, and where its own levels pointed to a narrower gap. So a place that symmetry doesn't fix is usually taken from those bands, and is only rough.", "Coordinates of k are in the reciprocal axes of the conventional cell."], "structure": {"cell": {"a": 12.622, "b": 14.349, "c": 7.517, "beta": 121.33}, "sites": [["Na", "4e", 0.25, 0.25, 0], ["Na", "4g", 0, 0.1086, 0], ["Ru", "4i", 0.2654, 0, 0.5031], ["N", "4i", 0.4245, 0, 0.689], ["N", "8j", 0.2142, 0.3946, 0.6706], ["N", "8j", 0.2306, 0.1029, 0.6655], ["H", "4i", 0.0418, 0, 0.3621], ["H", "8j", 0.0163, 0.2093, 0.686], ["H", "8j", 0.0428, 0.2794, 0.2364], ["O", "4i", 0.0881, 0, 0.2919], ["O", "4i", 0.4723, 0, 0.1859], ["O", "8j", 0.0173, 0.2294, 0.8094], ["O", "8j", 0.1268, 0.1077, 0.6418], ["O", "8j", 0.1326, 0.3359, 0.5796], ["O", "8j", 0.1859, 0.3432, 0.2135], ["O", "8j", 0.2164, 0.1087, 0.1374]], "relaxed_in": "r²SCAN", "starting_structure": "a measured one from the Crystallography Open Database"}, "values": {"band_gap_eV": 3.52, "gap_type": "direct", "valence_top_at": "near k = (0.47, 0, −0.5)", "conduction_bottom_at": "near k = (0.47, 0, −0.5)", "least_direct_gap_eV": 3.52, "band_gap_with_spin_orbit_eV": 3.51}, "ground_state": {"method": "r²SCAN", "program": "dft", "energy_above_hull_meV_per_atom": 85, "band_gap_eV": 2.45, "magnetic_order": "none"}, "notes_on_the_results": {"notes": ["The valence bands are as high at the zone-boundary point k = (0, 0, 0.5), to within 0.01 eV.", "The conduction bands are as low at the zone-boundary point k = (0.5, 0.5, −0.5), to within 0.01 eV.", "The gap with spin–orbit coupling is HSE06's, less the 0.01 eV that the coupling takes from the gap in r²SCAN on this structure."]}, "run_times": {"this_property": ["HSE06 single point with band energies (50 atoms, 3×3×3 k-mesh, bands at 7 k-points): 41 s on 32 vCPUs (AMD EPYC).", "r²SCAN+SOC single point with band energies (50 atoms, 24 k-points, with a search for the band edges over many further k-points): 20 s on 16 vCPUs (AMD EPYC).", "Together these used 27 vCPU-minutes.", "Of these, the runs added for a study of the band edges with spin–orbit coupling (methods run: r²SCAN+SOC) used 5.3 vCPU-minutes.", "A calculation may also rest on runs that weren't added for it."]}}